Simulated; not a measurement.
{"formula": "ZnIn2S4", "space_group": "P-3m1", "property": "band gap", "method": {"name": "HSE06, without phonons or spin–orbit coupling, but for the values that name the coupling", "program": "dft", "known_error": "In our tests on 150 semiconductors to which it gave 1 to 4 eV, HSE06 missed the measured gap by 0.3 eV on average, and was up to about 1 eV too narrow in ionic ones."}, "notes": ["HSE06's band edges were sought on its k-mesh, at points where the ground state's bands lie at or near their edges, and where its own levels pointed to a narrower gap. So a place that symmetry doesn't fix is usually taken from those bands, and is only rough.", "Coordinates of k are in the reciprocal axes of the conventional cell."], "caution": "The crystal's structure or ground state is in some doubt; see the notes after the results.", "values": {"band_gap_eV": 1.01, "gap_type": "indirect", "valence_top_at": "near k = (0.09, 0.09, 0)", "conduction_bottom_at": "Γ", "least_direct_gap_eV": 1.05, "least_direct_gap_at": "Γ", "band_gap_with_spin_orbit_eV": 1.02}, "measured": ["Measured on ZnIn2S4 (phase not stated): band gap 2.99 eV (single crystal, 91 K).", "Measured on ZnIn2S4 (hexagonal, P63mc): band gap 2.5 eV (powder, 300 K, UV-Vis diffuse reflectance).", "Measured on ZnIn2S4 (hexagonal, P63mc): band gap 2.4 eV (powder, UV-vis diffuse reflectance).", "Measured on ZnIn2S4 (phase not stated): band gap 2.6 eV (single crystal, photoelectric measurements)."], "structure": {"cell": {"a": 3.883, "c": 24.776}, "sites": [["Zn", "2d", "1/3", "2/3", 0.0421], ["In", "2c", 0, 0, 0.2316], ["In", "2d", "1/3", "2/3", 0.6068], ["S", "2d", "1/3", "2/3", 0.1835], ["S", "2d", "1/3", "2/3", 0.4388], ["S", "2d", "1/3", "2/3", 0.703], ["S", "2d", "1/3", "2/3", 0.9384]], "relaxed_in": "r²SCAN+rVV10", "starting_structure": "a calculated one from the Materials Project"}, "ground_state": {"method": "r²SCAN+rVV10", "program": "dft", "energy_above_hull_meV_per_atom": 83, "band_gap_eV": 0.52, "magnetic_order": "none"}, "notes_on_the_results": {"notes": ["At their nearest, the two edges' k-points lie 0.29 Å⁻¹ apart.", "The gap with spin–orbit coupling is HSE06's, plus the 0.01 eV that the coupling adds to the gap in r²SCAN on this structure.", "The remaining notes are on the crystal's structure and ground state.", "The crystal's relaxation moved far from the starting structure.", "The crystal lies 83 meV per atom above another structure of this formula, one from the Materials Project in space group Fd-3m."]}, "run_times": {"this_property": ["HSE06 single point with band energies (14 atoms, 98 k-points, bands at 1 k-point): 50 s on 16 vCPUs (AMD EPYC).", "r²SCAN single point, 2 runs (14 atoms): 8 s (36 k-points) and 12 s (144 k-points) on 4 vCPUs (AMD EPYC).", "r²SCAN single point with band energies (14 atoms, 144 k-points, bands at 72 k-points): 9 s on 16 vCPUs (AMD EPYC).", "r²SCAN single point with band energies (14 atoms, 144 k-points, bands at 18 k-points): 15 s on 4 vCPUs (AMD EPYC).", "r²SCAN+SOC single point with band energies (14 atoms, 98 k-points, with a search for the band edges over many further k-points): 14 s on 16 vCPUs (AMD EPYC).", "Together these used 22 vCPU-minutes.", "Of these, the runs added for a study of the band edges with spin–orbit coupling (methods run: r²SCAN, r²SCAN+SOC) used 8.5 vCPU-minutes.", "A calculation may also rest on runs that weren't added for it."]}}